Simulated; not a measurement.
{"formula": "AgBO2", "space_group": "C2/m", "property": "relaxed structure and formation energy", "method": {"name": "r²SCAN", "program": "dft", "known_error": "On oxides and halides in our tests, it missed measured formation enthalpies by 0.07 eV per atom and volumes by 1% on average. Its competing phases and elements may have used any of our builds. Put on one zero, their energies agreed within 0.13 meV per atom in nine of ten, but about one magnetic run in fifty ended in another state."}, "notes": ["A learned potential took the relaxation's first steps, and DFT finished it. No distortion of lower symmetry was looked for, except any that an order of spins or orbitals brings, so the crystal may be unstable against one.", "The hull is built from a list of measured and predicted phases of these elements, in the same method. Most of those were relaxed by a learned potential and then loosely by DFT, which in a few left the potential's cell as it was.", "In our tests the cohesive energies of 22 transition metals missed by 0.4 eV per atom on average, and a compound carries its elements' errors in proportion.", "A label such as O1 counts that element's sites, in the structure's order.", "The formation energy is relative to fcc Ag, α-rhombohedral B and O₂ molecules.", "r²SCAN puts Cu's and Ag's filled d levels too high, so such a compound's gap is typically 0.8 to 1.5 eV too narrow, and can close."], "caution": "Some of these results are doubtful; see the notes after them.", "structure": {"cell": {"a": 10.089, "b": 4.033, "c": 5.128, "beta": 109.94}, "sites": [["Ag", "4i", 0.1898, 0, 0.6272], ["B", "4g", 0, 0.2514, 0], ["O", "4i", 0.0215, 0, 0.2206], ["O", "4i", 0.3886, 0, 0.968]], "relaxed_in": "r²SCAN", "before_relaxation": {"source": "a calculated one from the Alexandria database", "space_group": "C2/m", "cell": {"a": 10.368, "b": 4.093, "c": 5.292, "beta": 111.65}, "sites": [["Ag", "4i", 0.1876, 0, 0.6184], ["B", "4g", 0, 0.2513, 0], ["O", "4i", 0.016, 0, 0.2145], ["O", "4i", 0.3891, 0, 0.9518]]}}, "values": {"formation_energy_eV_per_atom": -1.609, "energy_above_hull_meV_per_atom": 76, "cohesive_energy_eV_per_atom": 5.29, "band_gap_eV": 2.04, "gap_is_direct": false, "least_direct_gap_eV": 2.1, "density_g_per_cm3": 5.1, "volume_Å3_per_atom": 12.26, "magnetic_order": "none", "dimensions_of_bonding": 3, "is_polar": false, "nearest_neighbours_Å": {"B–O": 1.47, "Ag–O": 2.16}, "neighbours": {"Ag": "3 O (1 at 2.16, 1 at 2.19 and 1 at 2.51 Å, the nearest two 166° apart) and 2 Ag at 2.88 Å [AgO₃, flat, with angles of 80, 114 and 166°]", "B": "4 O (2 at 1.47 and 2 at 1.48 Å)", "O1": "2 B at 1.48 Å (87° apart) and 2 Ag at 2.19 and 2.51 Å", "O2": "2 B at 1.47 Å (86° apart) and 1 Ag at 2.16 Å"}, "lowest_mixture_of_other_formulas": [{"formula": "Ag3B5O9", "space_group": "P2_12_12_1", "share_of_atoms": 0.708, "formation_energy_eV_per_atom": -1.956, "structure_is_from": "the Materials Project"}, {"formula": "Ag3BO3", "space_group": "R-3c", "share_of_atoms": 0.292, "formation_energy_eV_per_atom": -1.028, "structure_is_from": "the Materials Project"}], "energy_above_that_mixture_meV_per_atom": 76}, "notes_on_the_results": {"notes": ["In a separate calculation of its elastic constants at 0 K, a strain lowered the structure's energy, so it came out mechanically unstable. These values are for it undistorted.", "Through its 3 O, Ag shares an edge with 1 Ag, and corners with 6 B. Through its 4 O, B shares edges with 2 B, and corners with 6 Ag.", "Another structure of this formula, one from the Materials Project in space group Pbcn, lies 76 meV per atom below the crystal. That structure has a formation energy of −1.685 eV per atom and 11.3 Å³ per atom, and is listed with 128 atoms in its primitive cell. On its own mesh of k-points, that structure's gap is 1.6 eV in r²SCAN.", "No moments survive from a start with parallel spins.", "The band gap is indirect, from a point near k = (0.34, 0, 0.02) to Γ. At their nearest, the two edges' k-points lie 0.24 Å⁻¹ apart. The least direct gap lies at Γ. Here k is in the reciprocal axes of the conventional cell."]}, "run_times": {"relaxation_and_ground_state": ["The learned potential PET-MAD, first guess at the structure, which DFT may not use (8 atoms): 13 s on 4 vCPUs (AMD EPYC).", "r²SCAN single point, 2 runs (8 atoms): 10 s (100 k-points, spin-polarised) and 12 s (420 k-points) on 4 vCPUs (AMD EPYC).", "r²SCAN relaxation (8 atoms, 100 k-points, 7 steps): 9 s on 4 vCPUs (AMD EPYC).", "r²SCAN single point with band energies, 2 runs (8 atoms, 100 k-points): 7 s (bands at 16 k-points) and 10 s (bands at 140 k-points) on 4 vCPUs (AMD EPYC).", "Together these used 4.1 vCPU-minutes."]}}